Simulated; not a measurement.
{"formula": "CoFeMnAl", "space_group": "Fm-3m", "property": "random alloy", "of": {"alloy": "(Co1-xFex)2MnAl", "x": 0.5}, "method": {"name": "r²SCAN on a special quasirandom cell of 64 atoms, at 0 K and without the entropy of mixing", "program": "The DFT code, and icet 4.0 for the arrangement", "known_error": "We have no test on such alloys, and in our tests on eight alloys of two metals, the mixing energy missed the measured or fitted one by 17 meV per atom on average, and by 48 in Cu–Au."}, "notes": ["Those differ slightly, which adds to the error of any difference between the runs, and can by itself fail a check.", "In our tests on metals, r²SCAN made strong magnets' moments 14% too large on average, and gave moments to many that have no magnetic order, which can also shift a mixing energy.", "The distances are means over each shared site's 8 nearest atoms in the structure that is given, and leave out any bond that the cell has formed since.", "r²SCAN puts the magnetic metals Cr, Fe and Co too low in energy beside many of their compounds, so one that has been made can seem unstable, most of all where that element is among its competing phases. In our tests, the formation energies of CoSb, Co₂P, Zr₂Co, HfCo₂, FeGe, FeSi and Cr₃Si lay about 0.1 to 0.2 eV per atom above measured ones, but those of Pt's alloys with Cr or Fe (CrPt₃, FePt, FePt₃ and Fe₃Pt) lay about as far below."], "caution": "Some of these results are doubtful; see the notes after them.", "values": {"mixing_energy_meV_per_atom": 22.8, "interaction_parameter_eV_per_shared_site": 0.182, "formation_energy_eV_per_atom": -0.206, "net_spin_moment_μB_per_atom": 1.7, "mean_sizes_of_spin_moments_in_atomic_spheres_μB": {"Co": 1.34, "Fe": 2.64, "Mn": 3.19, "Al": 0.12}, "density_g_per_cm3": 6.66, "volume_Å3_per_atom": 12.27, "volume_above_vegards_law_percent": 1.2, "mean_lengths_of_the_given_structures_bonds_Å": {"Co–Mn": 2.49, "Co–Al": 2.5, "Fe–Mn": 2.57, "Fe–Al": 2.56}}, "structure": {"cell": {"a": 5.817}, "sites": [[{"Co": 0.5, "Fe": 0.5}, "8c", 0.25, 0.25, 0.25], ["Mn", "4a", 0, 0, 0], ["Al", "4b", 0.5, 0.5, 0.5]], "relaxed_in": "r²SCAN", "starting_structure": "one between the relaxed Co2MnAl and Fe2MnAl, both begun in the structure of Co2MnAl, which is a calculated one from the Materials Project"}, "ground_state": {"method": "r²SCAN", "program": "dft", "energy_above_hull_meV_per_atom": 101}, "notes_on_the_results": {"notes": ["The cell didn't keep the structure that is given, since it was strained by 4%, so its values are those of a distorted form.", "Fe2MnAl relaxes far from this structure, into space group I4/mmm, and the mixing energy and Vegard's law are taken from that form.", "Among measured and predicted phases the hull is of Fe3Al (R-3m), CoAl (Pm-3m), Mn2Co (I4/mmm) and Mn2CoAl (Fm-3m), and lies 78 meV per atom below those end members.", "The mixing energy takes the end members on the cell's own k-points, and would be 22.8 meV per atom with them on their usual meshes. In our tests on small cells of metals, the k-points left errors of up to 4 meV per atom in the mixing energy.", "The cell's spins were started in the ferromagnetic order that was found for Co2MnAl. Another cell, which was started in Fe2MnAl's order, gave a mixing energy of 73.3 meV per atom, at x = 0.5. No other start was tried, so a lower state may exist, and a real alloy's spins may be disordered. The mixing energy is taken from each end member's own lowest state, which for Fe2MnAl is antiferromagnetic.", "The structure is the supercell's average, in Co2MnAl's symmetry, and the atoms lie up to 0.40 Å from its sites. A learned potential took the relaxation's first steps, and DFT finished it.", "The formation energy is relative to ferromagnetic fcc Co (lower in r²SCAN than its usual form), ferromagnetic bcc Fe, antiferromagnetic δ-Mn (lower in r²SCAN than its usual form) and fcc Al.", "Another structure of this formula, one from the Materials Project in space group F-43m, lies 35 meV per atom above the crystal."]}, "run_times": {"this_property": ["r²SCAN single point, 8 runs: from 4 s (4 atoms, 6×6×6 k-mesh, spin-polarised) to 14 s (8 atoms, 864 k-points, spin-polarised) on 4 vCPUs (AMD EPYC), summing to 64 s.", "r²SCAN single point, 2 runs (16 atoms, spin-polarised): 10 s (256 k-points, light settings) and 14 s (490 k-points) on 16 vCPUs (AMD EPYC).", "r²SCAN relaxation (4 atoms, 1,024 k-points, spin-polarised, 5 steps): 9 s on 4 vCPUs (AMD EPYC).", "r²SCAN relaxation, 5 runs (spin-polarised): from 7 s (8 atoms, 500 k-points, 6 steps) to 14 s (16 atoms, 210 k-points, 6 steps) on 16 vCPUs (AMD EPYC), summing to 50 s.", "r²SCAN single point, 6 runs (spin-polarised, light settings): from 12 s (4 atoms, 1,024 k-points) to 1.7 min (8 atoms, 512 k-points) on 4 vCPUs (AMD EPYC), summing to 3.2 min.", "r²SCAN single point with band energies, 2 runs (4 atoms, 17×17×17 k-mesh, spin-polarised): 11 s (bands at 5 k-points) and 14 s (bands at 145 k-points) on 4 vCPUs (AMD EPYC).", "The learned potential PET-OMat, first guess at the structure, which DFT may not use (4 atoms): 8 s on 4 vCPUs (AMD EPYC).", "r²SCAN single point, 20 runs: from 4 s (4 atoms, 9×9×9 k-mesh, spin-polarised, light settings) to 30 s (8 atoms, 968 k-points, spin-polarised) on 4 vCPUs, summing to 3.9 min.", "r²SCAN single point, 2 runs (64 atoms, 5×5×5 k-mesh, spin-polarised): 4.9 to 6.5 min each on 16 vCPUs (AMD EPYC).", "r²SCAN relaxation, 2 runs (4 atoms, spin-polarised): 12 s (9×9×9 k-mesh, 6 steps) and 14 s (1,024 k-points, 7 steps) on 4 vCPUs (AMD EPYC).", "r²SCAN relaxation, 8 runs (spin-polarised): from 8 s (4 atoms, 16×16×16 k-mesh, 5 steps) to 10 min (64 atoms, 4×4×4 k-mesh, 5 steps) on 16 vCPUs (AMD EPYC), summing to 16 min.", "r²SCAN single point with band energies (8 atoms, 968 k-points, bands at 205 k-points, spin-polarised): 19 s on 16 vCPUs (Intel Xeon).", "The learned potential PET-OMat, relaxations of the shaken end members, with the choice of their supercell, 2 runs (64 atoms): 17 to 19 s each on 4 vCPUs (AMD EPYC).", "icet and the learned potential PET-OMat, search for a special quasirandom structure, and its relaxation to start DFT from, 2 runs (64 atoms): 48 to 49 s each on 4 vCPUs (AMD EPYC).", "r²SCAN relaxation, unconverged, 3 runs (64 atoms, 4×4×4 k-mesh, spin-polarised): from 9.7 min to 15 min (both of those: 7 steps) on 16 vCPUs (AMD EPYC), summing to 39 min.", "Together these used 19 vCPU-hours.", "Its runs, timed or not, include those on its pure end members."]}}